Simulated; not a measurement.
{"formula": "C20H14N2", "space_group": "P-1", "property": "band gap", "method": {"name": "HSE06, without phonons or spin–orbit coupling, but for the values that name the coupling", "program": "dft", "known_error": ""}, "notes": ["HSE06's band edges were sought on its k-mesh, at points where the ground state's bands lie at or near their edges, and where its own levels pointed to a narrower gap. So a place that symmetry doesn't fix is usually taken from those bands, and is only rough.", "Coordinates of k are in the reciprocal axes of the conventional cell."], "values": {"band_gap_eV": 3.71, "gap_type": "indirect, but nearly direct", "valence_top_at": "near k = (0.38, 0, 0.21)", "conduction_bottom_at": "near k = (0.38, 0.17, 0.09)", "least_direct_gap_eV": 3.72, "least_direct_gap_at": "near k = (0.43, 0.06, 0.22)", "band_gap_with_spin_orbit_eV": 3.71}, "structure": {"cell": {"a": 6.265, "b": 7.34, "c": 8.389, "alpha": 79.94, "beta": 73.38, "gamma": 73.48}, "sites": [["C", "2i", 0.0118, 0.0813, 0.0348], ["C", "2i", 0.1394, 0.6619, 0.7885], ["C", "2i", 0.1706, 0.8125, 0.8514], ["C", "2i", 0.2184, 0.1372, 0.9909], ["C", "2i", 0.2332, 0.289, 0.0613], ["C", "2i", 0.2569, 0.6643, 0.3], ["C", "2i", 0.287, 0.0664, 0.4622], ["C", "2i", 0.3354, 0.763, 0.3577], ["C", "2i", 0.3649, 0.183, 0.5335], ["C", "2i", 0.4203, 0.8817, 0.4279], ["H", "2i", 0.1209, 0.1172, 0.4336], ["H", "2i", 0.1806, 0.5767, 0.2526], ["H", "2i", 0.2816, 0.5789, 0.7009], ["H", "2i", 0.26, 0.3251, 0.5595], ["H", "2i", 0.3367, 0.8456, 0.8086], ["H", "2i", 0.3685, 0.0651, 0.9027], ["H", "2i", 0.3936, 0.333, 0.0264], ["N", "2i", 0.059, 0.3893, 0.1706]], "relaxed_in": "r²SCAN+rVV10", "starting_structure": "a measured one from the Crystallography Open Database"}, "ground_state": {"method": "r²SCAN+rVV10", "program": "dft", "energy_above_hull_meV_per_atom": 304, "band_gap_eV": 2.99, "magnetic_order": "none"}, "notes_on_the_results": {"notes": ["At their nearest, the two edges' k-points lie 0.19 Å⁻¹ apart.", "Spin–orbit coupling doesn't change the gap in r²SCAN on this structure, and so is taken not to change HSE06's.", "The remaining notes are on the crystal's structure and ground state.", "Its volume ends 7% smaller than in the measured structure from which it began. The calculation leaves out thermal and zero-point expansion."]}, "run_times": {"this_property": ["HSE06 single point with band energies (36 atoms, 32 k-points, bands at 8 k-points): 26 s on 16 vCPUs (AMD EPYC).", "r²SCAN single point, 2 runs (36 atoms): 5 s (32 k-points) and 8 s (120 k-points) on 16 vCPUs (AMD EPYC).", "r²SCAN single point with band energies, 3 runs (36 atoms, 32 k-points): from 7 s (bands at 15 k-points) to 10 s (bands at 132 k-points) on 16 vCPUs (AMD EPYC), summing to 26 s.", "r²SCAN+SOC single point with band energies (36 atoms, 32 k-points, with a search for the band edges over many further k-points): 15 s on 16 vCPUs (AMD EPYC).", "Together these used 21 vCPU-minutes.", "Of these, the runs added for a study of the band edges with spin–orbit coupling (methods run: r²SCAN, r²SCAN+SOC) used 14 vCPU-minutes.", "A calculation may also rest on runs that weren't added for it."]}}